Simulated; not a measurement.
{"formula": "BaRhIrGa2", "space_group": "I-4m2", "property": "Bader charges", "method": {"name": "r²SCAN, with Bader's analysis of the density", "program": "our DFT code", "known_error": "In our tests on over 100 crystals, our DFT code's and VASP's mean charges of an element differed by 0.01 e in the median, and by about 0.3 e at most, in perchlorates, where our DFT code's match a calculation with all the electrons."}, "notes": ["A Bader charge is not an oxidation state: in a salt it's usually smaller, and in an alloy it also counts how the atoms share the space.", "Our own script averages the atoms' charges, and gives any maximum of the density on a bond between two like atoms of a non-metal or metalloid to those atoms.", "Electrons between the atoms, as in an electride, count as an atom's unless the density has a maximum there.", "The values leave out spin–orbit coupling."], "structure": {"cell": {"a": 4.415, "c": 10.604}, "sites": [["Ba", "2a", 0, 0, 0], ["Rh", "2c", 0, 0.5, 0.25], ["Ir", "2d", 0, 0.5, 0.75], ["Ga", "4e", 0, 0, 0.3553]], "relaxed_in": "r²SCAN", "starting_structure": "a calculated one from the Open Quantum Materials Database"}, "values": {"mean_charges_e": {"Ba": 1.3, "Rh": -0.64, "Ir": -1.04, "Ga": 0.19}, "mean_basin_volumes_Å3": {"Ba": 24.6, "Rh": 20.7, "Ir": 23.9, "Ga": 17.1}}, "ground_state": {"method": "r²SCAN", "program": "our DFT code", "energy_above_hull_meV_per_atom": 48, "magnetic_order": "none"}, "run_times": {"this_property": ["Our DFT code, r²SCAN single point with Bader charges (5 atoms, 864 k-points): 23 s on 4 vCPUs (AMD EPYC)."]}}